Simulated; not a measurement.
{"formula": "CsMgMoF6", "space_group": "Imma", "property": "a calculation that gave no result", "of": {"calculation": "magnetocrystalline anisotropy", "settings": {"functional": "r2SCAN", "self-consistent": false}}, "method": {"name": "magnetocrystalline anisotropy, for the crystal as relaxed in r²SCAN+U (U = 2.7 eV on Mo)", "program": "dft"}, "notes": ["The remaining notes are on the crystal's structure and ground state.", "The gap in r²SCAN+U may be too narrow, but a U on Mo or W can also open a gap in a crystal that is really a metal.", "r²SCAN+U can choose the wrong magnetic order, or give one to a crystal that really has none."], "caution": "The crystal's structure or ground state is in some doubt; see the notes after the results.", "structure": {"cell": {"a": 7.422, "b": 7.563, "c": 10.579}, "sites": [["Cs", "4e", 0, 0.25, 0.5944], ["Mg", "4c", 0.25, 0.25, 0.25], ["Mo", "4a", 0, 0, 0], ["F", "4e", 0, 0.25, 0.2996], ["F", "4e", 0, 0.25, 0.9159], ["F", "16j", 0.2069, 0.0628, 0.1202]], "relaxed_in": "r²SCAN+U (U = 2.7 eV on Mo)", "starting_structure": "a calculated one from the Alexandria database"}, "ground_state": {"method": "r²SCAN+U", "program": "dft", "energy_above_hull_meV_per_atom": 0, "magnetic_order": "ferromagnetic", "kind_of_order_is_decided_in_this_method": false}, "notes_on_the_results": {"notes": ["The anisotropy is not settled, since the spins' response to spin–orbit coupling could not be solved in second variation. Self-consistent runs, which don't need that response, weren't made.", "The remaining notes are on the crystal's structure and ground state.", "The magnetic order is undecided, since the lowest states are too close to rank with confidence.", "The gap depends on the order: in r²SCAN+U and on the same k-points, another state, with opposed spins and no net moment, has a gap that is 0.07 eV wider."]}, "run_times": {"this_calculation": ["r²SCAN single point with force-theorem magnetic anisotropy, stopped by an error (18 atoms, 3×3×3 k-mesh, spin-polarised): 30 s on 16 vCPUs (Intel Xeon).", "r²SCAN single point (18 atoms, 3×3×3 k-mesh, spin-polarised): 33 s on 4 vCPUs (Intel Xeon).", "pymatgen, Ewald sums of magnetic dipoles: 1 s on 4 vCPUs (AMD EPYC).", "Together these used 10 vCPU-minutes."]}}